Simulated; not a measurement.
{"formula": "SnSeS", "space_group": "P6_3mc", "property": "vacancy", "of": {"defect": "Se vacancy", "charge": 0}, "method": {"name": "r²SCAN+rVV10 supercell, relaxed in a fixed cell", "program": "dft", "known_error": "In 25 pure metals the vacancy's energy was 0.3 eV from the measured one on average and up to 1.1 eV off, and five vacancies other than O's in compounds with a gap were 0.2 to 1.1 eV too low; no alloy or metallic compound was checked, and of magnetic compounds only two oxides, whose O vacancies were 0.3 and 0.9 eV too high."}, "notes": ["It is in a supercell of 72 atoms that repeats every 12.2 Å.", "In the compound the chemical potential of Se is at most its element's, and wherever it is lower, the vacancy costs less by as much.", "This functional tends to spread electrons that may really be localised, with a distortion and a deep level, and no starting structure was made to localise a single one.", "Only the neutral defect was calculated, though in a crystal with a gap a charged one may cost less.", "The values leave out spin–orbit coupling.", "The remaining notes are on the crystal's structure and ground state.", "With spin–orbit coupling a gap in r²SCAN+rVV10 is usually too narrow, so it needn't be nearer the real one than the gap without."], "caution": "Some of these results are doubtful; see the notes after them.", "values": {"formation_energy_with_its_atom_put_in_its_element_eV": 1.81, "the_same_with_no_atom_moved_eV": 2.33, "element_as": "trigonal Se (space group P3_121)", "change_of_net_moment_muB": 0.0}, "structure": {"cell": {"a": 3.743, "c": 12.249}, "sites": [["Sn", "2b", "1/3", "2/3", 0], ["Se", "2b", "1/3", "2/3", 0.3701], ["S", "2a", 0, 0, 0.1184]], "relaxed_in": "r²SCAN+rVV10", "starting_structure": "a calculated one from the Open Quantum Materials Database"}, "ground_state": {"method": "r²SCAN+rVV10", "program": "dft", "energy_above_hull_meV_per_atom": 15, "magnetic_order": "none"}, "notes_on_the_results": {"notes": ["Relaxing moves the nearest atoms: 3 Sn by 0.27 Å outwards.", "The crystal's gap in r²SCAN+rVV10 is 1.02 eV, and the vacancy leaves 2.0 electrons in the conduction band or near it. Electrons or holes crowd the band of so small a cell, and an estimate of that, 0.31 eV, has been taken off the energy. Even so, the vacancy's energy can lie 0.5 eV from a lone one's.", "A learned potential (PET-OMat) gave DFT its first guess. It also pushed the atoms around this vacancy to look for other minima, and the lowest that it reached in that way led DFT to a higher form. Also relaxed: the same site from a pushed guess, 0.05 eV higher, but 0.25 eV lower without our estimates for crowded bands (its largest move is Sn's 1.20 Å).", "The remaining notes are on the crystal's structure and ground state.", "Another structure of this formula, one from OQMD in space group Pmn2_1, lies 10 meV per atom below the crystal.", "At its size, the gap in r²SCAN+rVV10 is typically 20 to 40% too narrow, by our tests, and can be under half the real one."]}, "run_times": {"this_property": ["The learned potential PET-OMat, relaxations of a supercell with a vacancy (71 atoms, 1 defect position): 41 s on 16 vCPUs (AMD EPYC).", "r²SCAN+rVV10 relaxation in a fixed cell, 3 runs (2×2×2 k-mesh): from 39 s (71 atoms, 7 steps) to 50 s (72 atoms, 5 steps) on 16 vCPUs, summing to 2.2 min.", "r²SCAN+rVV10 single point, 7 runs (71 atoms): from 12 s (2×2×2 k-mesh) to 99 s (3×3×3 k-mesh) on 16 vCPUs, summing to 6.5 min.", "r²SCAN+rVV10 single point, 2 runs (6 atoms): 8 s (96 k-points) and 10 s (324 k-points) on 4 vCPUs (Intel Xeon).", "Together these used 2.5 vCPU-hours.", "Its runs, timed or not, include those on the perfect crystal, but not any shared ones behind its element's energy."]}}